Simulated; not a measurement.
{"formula": "Ir2ZrIn", "space_group": "I4/mmm", "property": "electric field gradients and quadrupole couplings", "method": {"name": "r²SCAN", "program": "dft", "known_error": "These runs use's own PAW data, which differ from the ground state's."}, "notes": ["The gradients are for atoms at rest. Vzz is the tensor's principal value of largest size. A coupling is the size of eQVzz/h, for the isotope's tabulated quadrupole moment Q (Stone, IAEA, INDC(NDS)-0833, 2021).", "Spin–orbit coupling is left out, which can move the gradients at and beside Ir and In. In our tests it moved some heavy elements' by next to nothing, and Bi's in Bi₂Se₃ by over half."], "caution": "Some of these results are doubtful; see the notes after them.", "values": {"sites": {"Ir": {"Vzz_1e21_V_per_m2": 7.72, "asymmetry": 0.0, "Vzz_axis": "along c", "isotope": "191Ir", "quadrupole_coupling_size_MHz": 152, "highest_NQR_line_MHz": 76.2}, "Zr": {"Vzz_1e21_V_per_m2": -1.61, "asymmetry": 0.0, "isotope": "91Zr", "quadrupole_coupling_size_MHz": 6.86, "highest_NQR_line_MHz": 2.06}, "In": {"Vzz_1e21_V_per_m2": 1.31, "asymmetry": 0.0, "isotope": "115In", "quadrupole_coupling_size_MHz": 24.5, "highest_NQR_line_MHz": 4.08}}}, "structure": {"cell": {"a": 4.329, "c": 7.295}, "sites": [["Ir", "4d", 0, 0.5, 0.25], ["Zr", "2a", 0, 0, 0], ["In", "2b", 0, 0, 0.5]], "relaxed_in": "r²SCAN", "starting_structure": "a calculated one from the Open Quantum Materials Database"}, "ground_state": {"method": "r²SCAN", "program": "dft", "energy_above_hull_meV_per_atom": 0, "magnetic_order": "none"}, "notes_on_the_results": {"notes": ["By Löwdin's projections in the DFT code, Ir's d orbitals hold 8.10 electrons, and dxy + dx²−y² − (dxz + dyz)/2 − dz² is −0.10, with z along the axis of Vzz. These counts move charge from anions to cations, so they compare only between sites with like neighbours, and to about 0.03 electron. A positive imbalance makes Vzz more positive, but uneven p orbitals, which aren't counted, often outweigh it.", "The gradient at Ir is less sure than the known error says.", "At Zr and In, a coarser mesh of k-points may change the gradient by up to a quarter, or by 0.04 × 10²¹ V/m² where it is small."]}, "run_times": {"this_property": ["r²SCAN single point with electric field gradients (4 atoms, 15,552 k-points): 64 s on 4 vCPUs (Intel Xeon).", "r²SCAN single point with electric field gradients on a coarser k-mesh as a check (4 atoms, 19×19×19 k-mesh): 27 s on 4 vCPUs (Intel Xeon).", "r²SCAN single point (4 atoms, 15×15×15 k-mesh): 21 s on 4 vCPUs (AMD EPYC).", "Together these used 7.5 vCPU-minutes."]}}